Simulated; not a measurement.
{"formula": "CaLa2FeO6", "space_group": "C2/m", "property": "effective masses", "method": {"name": "r²SCAN+U without spin–orbit coupling or phonons, as the bare bands' conductivity masses, averaged over each edge's carriers at 300 K", "program": "The DFT code and BoltzTraP2 26.3.1", "known_error": "We have no test on magnets, whose masses depend strongly on the functional and the U."}, "notes": ["A carrier's mass is the harmonic mean over directions.", "The distance to the next band is the least at one k-point, among the states within 0.1 eV of the edge.", "The masses are averaged over magnetic domains.", "The moments are held in their order, which a real crystal may have lost at 300 K. Another order, even of nearly the same energy, can halve or double a heavy mass.", "Values are capped at 50 mₑ. A heavier mass is only rough, and the interpolation's noise can make it far too light.", "These masses can depend strongly on the U, and with the same U two codes differed by a quarter in one of our tests. Real carriers in such a crystal may hop as small polarons, which are left out.", "The remaining notes are on the crystal's structure and ground state.", "In our tests on oxides, the gap in r²SCAN with a U missed measured ones by 0.5 eV on average, and was about as often too wide as too narrow.", "r²SCAN+U can choose the wrong magnetic order, or give one to a crystal that really has none."], "caution": "Some of these results are doubtful; see the notes after them.", "values": {"electron_mass_mₑ": 2.7, "electron_masses_by_direction_mₑ": {"along c": 1.7, "along b": 2.0, "normal to the bc plane": "over 50"}, "electron_density_of_states_mass_mₑ": 5.6, "effective_density_of_conduction_states_at_300_K_per_cm3": 3.4e+20, "distance_to_the_next_conduction_band_of_its_spin_eV": 1.07, "hole_mass_mₑ": 2.4, "hole_masses_by_direction_mₑ": {"at 5° from the normal to the bc plane": 0.96, "at 5° from c": 9.7, "along b": 10}, "hole_density_of_states_mass_mₑ": 4.2, "effective_density_of_valence_states_at_300_K_per_cm3": 2.2e+20, "distance_to_the_next_valence_band_of_its_spin_eV": 0.35}, "structure": {"cell": {"a": 9.909, "b": 5.538, "c": 5.704, "beta": 121.24}, "sites": [["Ca", "2a", 0, 0, 0], ["La", "4i", 0.2426, 0, 0.7312], ["Fe", "2d", 0, 0.5, 0.5], ["O", "4i", 0.2621, 0, 0.1514], ["O", "8j", 0.0621, 0.2654, 0.3408]], "relaxed_in": "r²SCAN+U (U = 2.5 eV on Fe)", "starting_structure": "a calculated one from the Materials Project"}, "ground_state": {"method": "r²SCAN+U", "program": "dft", "energy_above_hull_meV_per_atom": 71, "magnetic_order": "antiferromagnetic"}, "notes_on_the_results": {"notes": ["Electrons: 1.70 mₑ along c, 1.99 along b and 260 normal to the bc plane, with a harmonic mean of 2.74. Their density-of-states mass, with all bands and valleys, is 5.64 mₑ. At the edge's own wavevector, the next band of its spin lies 1.25 eV higher. Among the states within 0.1 eV of the edge, that vertical distance falls to about 1.07 eV.", "The gap of these bands, 1.03 eV, is well under HSE06's, 2.22, but HSE06 can overstate the gaps of such compounds, so either may be the nearer.", "The magnetic cell is twice as large as the crystal's primitive cell. That folds the bands, so the next band can be the same one, brought from another wavevector.", "The remaining notes are on the crystal's structure and ground state.", "The crystal's relaxation began in space group P-1 with 10 atoms in the primitive cell, and ended within 0.03 Å of the higher symmetry of space group C2/m."]}, "run_times": {"this_property": ["r²SCAN+U single point with band energies, 5 runs (20 atoms, 175 k-points, spin-polarised): from 44 s (bands at 100 k-points) to 82 s (bands at 320 k-points) on 16 vCPUs (AMD EPYC), summing to 5.6 min.", "BoltzTraP2, band interpolation and Boltzmann transport (20 atoms, 6 bands, 627 irreducible k-points): 12 s on 4 vCPUs (AMD EPYC).", "Together these used 90 vCPU-minutes."]}}